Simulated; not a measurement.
{"what": "Modifying a surface, as before an etch: added H, on diamond(111), with one H on each top C atom", "coverage": "8 H atoms in the cell, which is 9.1 per nm², or 1/2 for each (1×1) cell of the unreconstructed face", "series": "The coverage changes, through 2, 4, 6, 8 and 12 in the cell.", "method": "Plane-wave PAW DFT in our DFT code, with a smooth cutoff centred on 570 eV, a Γ-centred 3×3 mesh, a dipole correction, and Gaussian smearing of 0.02 eV, extrapolated to zero. Slabs and gases were relaxed in r²SCAN+rVV10. RPBE, rev-vdW-DF2 and HSE06 are single points on the r²SCAN+rVV10 structures and lattice, and of those only rev-vdW-DF2 has dispersion. The cell keeps the untreated lattice, so a modified layer can be strained. Energies have no zero-point, thermal or spin–orbit terms, and none is a barrier. Each slab's energy had a search for lower electronic states, spin-polarised ones included (a lighter one in HSE06). Each gas is the lowest of a few shapes, in each functional's own lowest spin, which needn't be the measured ground state.", "starting_surface": "C₉₆H₃₂, over 87.7 Å². The slab was cut from the bulk crystal, with 3 bilayers and an H-capped back. The lowest bilayer and its H are held.", "search": "Basin hopping with short anneals, on the learned potentials PET-MAD-XS and PET-MAD-S (1.6), which have no spin, tried 15,209 structures, with the added atoms on the surface, in its bonds and beneath it. From the lowest, 200 more were tried on another learned potential. The lowest structures at a neighbouring coverage (after a further search) were also tried here, first on a learned potential. The surface's own atoms could move, but none was added or lost. A structure didn't count if a molecule had come off (but for a hydride that hydrogen bonds hold), if two like added atoms had bonded, if one lay among the held atoms, or if it stood over 6 Å above the starting top. DFT calculated 18 of them and relaxed 1, with PET-MAD-S choosing the optimiser's steps. DFT ranked them without spin, apart from the few that had a search for lower states, and then tried 1 of the others again with spin. The lowest in this cell needn't be the real surface's form, nor one that it can reach.", "known_errors": "This kind's check against measurements passed for structures, and missed for energies and levels. In r²SCAN+rVV10, 25 bond lengths of adatoms on metals, Si and Ge were off by a mean 1.3% (0.03 Å), and the commonest site was right in all 30 layers, though for I on Ni(100) the lowest structure was a rebuilt one, and not the measured overlayer. It overbound H, O, Cl and I on metals by a mean 12% of the bond to the free atom (0.41 eV in 14 cases, against a mark of 8%), and by 28% in the four with a halogen. On those 14, rev-vdW-DF2 erred by 12% and RPBE by 5%. They take the lowest calculated coverage, which can be below the measured one. In r²SCAN+rVV10, eight changes of a work function, ionisation energy or electron affinity were off by a mean 38% (0.51 eV, against a mark of 25%), and 11 of 12 measured signs were right. The largest error was 87% (2.6 eV), for O on diamond, where the search found a rebuilt layer that the real surface needn't have. No binding energy was checked on a semiconductor. Against nine measured enthalpies of reactions among main-group gases, the bare electronic energies were off by a mean 2% (0.16 eV) in r²SCAN+rVV10, 8% in RPBE, 5% in rev-vdW-DF2 and 2% in HSE06. Against four of tungsten's fluorides, which also lack spin–orbit coupling, r²SCAN+rVV10 overbound by a mean 7% (0.9 eV). Removal energies haven't been checked against measurements, and aren't etch rates. They can jump by several eV between coverages, with how well the hole heals. Of about 1,600 whose remaining atoms another calculation also reached, a fifth were over 10% lower with the rest in its lowest known form. RPBE's removal energies can be far below the others'. In one test each on Si, TiN and HfO₂, relaxing the slabs in RPBE at its own volume raised them by 1, 5 and 19% (up to 0.65 eV), which closed under a fifth of that difference. A second search, twice as hard and from another seed, ended over 0.05 eV a cell above or below the first in 3 of 78 plain overlayers, and in 33 of 76 rebuilt layers. Those 33 differed by a median 3% of the mean reaction energy (0.04 eV), and four by over 10%. On the same structures and one k-point, VASP differed from our DFT code by a mean 0.7% in both 173 reaction energies (0.01 eV) and 100 removal energies (0.03 eV). Lower structures can still have been missed. A rebuilt layer's shift of levels depends on the structure that its search ended in, which all the methods share. In 76 such layers a second search moved it by a mean 22% (0.24 eV) in r²SCAN+rVV10, and by up to 2 eV, with a change of sign. It moved 78 plain overlayers' shifts by a mean 4%, and seven of those by 0.05 to 0.5 eV.", "lowest_structure_in_r²SCAN+rVV10": "Back bonds broken in the cell: 8. Added atoms that lie beneath a neighbour: 0. Atoms other than H, N, O, S and halogens that lie over 1.2 Å from the starting places that they best match: 8 C (up to 2.4 Å; 8 lifted by over 1.5 Å, and at most 2.0). With so many moved, another matching of the atoms could give far fewer broken and new bonds.", "reaction_energies_eV (negative is downhill)": [{"reaction": "1/2 H₂(g) → H(surface)", "mean_from_the_starting_surface": {"r²SCAN+rVV10": 0.32, "RPBE": 0.31, "rev-vdW-DF2": 0.38, "HSE06": 0.36}, "methods_on_its_sign": "they agree", "mean_from_6_to_8_in_the_cell": {"r²SCAN+rVV10": 0.0, "RPBE": -0.52, "rev-vdW-DF2": 0.06, "HSE06": 0.07}}, {"reaction": "H(g) → H(surface)", "mean_from_the_starting_surface": {"r²SCAN+rVV10": -2.01, "RPBE": -1.98, "rev-vdW-DF2": -2.04, "HSE06": -1.91}, "methods_on_its_sign": "they agree"}], "taking_off_an_atom": {"about": "The energy to take one atom of the surface into the gas, alone or with ligands from within 5 Å. PET-MAD-S ranked up to 12 unlike atoms that have enough within that reach, mostly with only their own and the nearest others, and DFT relaxed what the easiest of those left behind. That had no further search, so each value is an upper bound on its reaction's energy in this cell. A lone atom was taken from a modified site. Bonds and moves are net changes, since a like atom can drop into the hole. Only these products were tried.", "from_this_surface": [{"leaves_as": "CH(g)", "its_unpaired_electrons_in_r²SCAN+rVV10": 1, "energy_eV": {"r²SCAN+rVV10": 9.3, "RPBE": 8.81, "rev-vdW-DF2": 9.41, "HSE06": 9.37}, "methods_on_the_sign": "they agree", "bonds_cut": {"C–C": 2, "C–H": 1}, "net_bonds_gained_by_the_rest": {"C–H": 1}, "its_ligands": "It had 1 of its 1 ligand already.", "atoms_tried": 6, "largest_move_of_the_rest_Å": 1.3}, {"leaves_as": "CH₂(g)", "its_unpaired_electrons_in_r²SCAN+rVV10": 2, "energy_eV": {"r²SCAN+rVV10": 7.57, "RPBE": 6.74, "rev-vdW-DF2": 7.53, "HSE06": 7.71}, "methods_on_the_sign": "they agree", "bonds_cut": {"C–C": 2}, "net_bonds_gained_by_the_rest": {"C–C": 1}, "its_ligands": "It had 2 of its 2 ligands already.", "atoms_tried": 6, "largest_move_of_the_rest_Å": 0.34}, {"leaves_as": "CH₄(g)", "its_unpaired_electrons_in_r²SCAN+rVV10": 0, "energy_eV": {"r²SCAN+rVV10": 5.67, "RPBE": 4.6, "rev-vdW-DF2": 5.56, "HSE06": 5.89}, "methods_on_the_sign": "they agree", "bonds_cut": {"C–C": 2, "C–H": 2}, "its_ligands": "It had 2 of its 4 ligands, and took 2 from other atoms.", "atoms_tried": 7, "largest_move_of_the_rest_Å": 0.94, "with_the_rest_in_its_lowest_known_form": {"about": "Another calculation reached a lower structure of the remaining atoms, by taking CH₂ off the surface with added H (6 in the cell). Getting there from this one may take several hops, which weren't calculated.", "energy_eV": {"r²SCAN+rVV10": -0.94, "RPBE": -0.29, "rev-vdW-DF2": -0.96, "HSE06": -1.33}}}], "from_the_starting_surface": [{"leaves_as": "CH(g)", "its_unpaired_electrons_in_r²SCAN+rVV10": 1, "energy_eV": {"r²SCAN+rVV10": 11.48, "RPBE": 10.68, "rev-vdW-DF2": 11.51, "HSE06": 11.79}, "methods_on_the_sign": "they agree", "bonds_cut": {"C–C": 3}, "its_ligands": "It had 1 of its 1 ligand already.", "atoms_tried": 2, "largest_move_of_the_rest_Å": 0.11}]}, "the_modified_layer": {"about": "All in r²SCAN+rVV10, as means over each group. For the surface's own atoms, two numbers are the values before and after the modification. Bonds are judged by distance. A back bond joins two of the starting surface's atoms, other than H and terminal groups, and counts as broken once it's 25% longer or another atom has gone into it. ICOHP (more negative for a stronger covalent bond, and not a bond energy) and the bond order ICOBI come from our DFT code's own, still provisional projection, and compare only between bonds of the same elements. Bader's charges are left out where their basins are in doubt. Löwdin's depend on the projection, and show only trends.", "added_atoms": [{"atoms": "8 H, bonded to 1 C", "height_over_those_Å": 0.73, "Bader_charge_e": -0.01, "Löwdin_charge_e": 0.15, "H–C": {"length_Å": 1.087, "ICOHP_eV": -8.94, "ICOBI": 0.9}}], "lowest_and_highest_added_atom_over_the_starting_top_Å": [-2.11, -1.21], "mean_distance_to_the_nearest_like_added_atom_Å": {"H": 1.93}, "the_surface's_atoms": [{"atoms": "8 C, bonded to 1 H of the added atoms", "rise_Å": -0.03, "Bader_charge_e": [0.01, 0.02], "change_of_Löwdin_charge_e": -0.15, "back_bonds_an_atom": {"before": 4.0, "kept": 3.0, "broken": 1.0}, "kept_back_bonds": {"to": "C", "length_Å": [1.539, 1.526], "ICOHP_eV": [-10.65, -10.86], "ICOBI": [0.952, 0.968]}}], "broken_back_bonds_in_the_cell": 8}, "levels_eV": {"about": "The edges are the highest filled and lowest empty levels on the mesh, from the vacuum over the top face. The whole slab's are often states of its untreated back, so the upper half's take only levels with a third or more of their weight above about the starting slab's middle, and can jump by 1 eV or more as a level crosses that share. They are a thin slab's, which may be surface states, and aren't the bulk's ionisation energy or electron affinity.", "edges": {"r²SCAN+rVV10": {"before": {"whole_slab": [-3.81, -0.7], "upper_half": [-3.81, -0.7]}, "after": {"whole_slab": [-3.76, -0.64], "upper_half": [-4.02, -0.64]}}, "HSE06": {"before": {"whole_slab": [-4.24, -0.72], "upper_half": [-4.24, -0.72]}, "after": {"whole_slab": [-4.22, -0.65], "upper_half": [-4.49, -0.65]}}}, "rise_of_the_vacuum_level_over_the_held_atoms'_potential": {"r²SCAN+rVV10": -0.21, "RPBE": -0.17, "rev-vdW-DF2": -0.23, "HSE06": -0.19}}, "other_structures": {"others_that_r²SCAN+rVV10_relaxed_to_within_0.01_to_0.2_eV_a_cell": 0}, "structure": {"about": "Relaxed in r²SCAN+rVV10, in Cartesian Å, and without its 48 deepest atoms.", "cell": [[10.062, 0.0, 0.0], [-5.031, 8.714, 0.0], [0.0, 0.0, 26.0]], "added": ["H 0.38 3.12 7.60", "H -0.88 5.30 7.60", "H -2.13 7.48 7.60", "H 1.64 0.95 7.60", "H -2.51 5.81 6.70", "H -3.76 7.99 6.70", "H 0.01 1.46 6.70", "H -1.25 3.64 6.70"], "others": ["H 7.39 4.27 10.74", "H 4.88 8.63 10.74", "H 6.13 6.45 10.74", "H 8.65 2.09 10.74", "H -0.12 2.84 9.86", "H -2.63 7.19 9.86", "H -1.38 5.01 9.86", "H 1.14 0.66 9.86", "C -1.07 2.29 9.71", "C -3.58 6.64 9.71", "C -2.33 4.47 9.71", "C 0.19 0.11 9.71", "C 9.26 0.99 9.02", "C 8.00 3.17 9.02", "C 6.74 5.35 9.02", "C 5.49 7.52 9.02", "H 3.71 5.05 8.81", "H 2.45 7.22 8.81", "H 6.23 0.69 8.81", "H 4.97 2.87 8.81", "H 1.25 5.08 8.81", "H -0.01 7.26 8.81", "H 3.77 0.72 8.81", "H 2.51 2.90 8.81", "C 8.65 0.63 7.89", "C 7.39 2.81 7.89", "C 6.13 4.99 7.89", "C 4.87 7.17 7.89", "C 3.72 5.06 7.71", "C 2.47 7.23 7.71", "C 6.24 0.70 7.71", "C 4.98 2.88 7.71", "C 1.24 5.07 7.70", "C -0.02 7.25 7.70", "C 3.76 0.72 7.70", "C 2.50 2.89 7.70", "C 5.01 5.80 7.28", "C 7.53 1.44 7.28", "C 3.76 7.98 7.28", "C 6.27 3.62 7.28", "C 2.49 5.79 7.21", "C 1.23 7.97 7.21", "C 5.01 1.44 7.21", "C 3.75 3.62 7.21", "C 1.26 3.63 7.21", "C 0.01 5.81 7.21", "C -1.25 7.99 7.21", "C 2.52 1.46 7.21", "C 5.04 5.81 5.70", "C 3.78 7.99 5.70", "C 7.55 1.46 5.70", "C 6.30 3.64 5.70", "C 2.51 5.81 5.67", "C 1.25 7.98 5.67", "C 5.02 1.45 5.67", "C 3.77 3.63 5.67", "C -0.01 5.80 5.67", "C -1.27 7.98 5.67", "C 2.51 1.45 5.67", "C 1.25 3.63 5.67", "C -1.25 3.63 5.62", "C -2.51 5.81 5.62", "C -3.77 7.99 5.62", "C 0.01 1.46 5.62", "C 3.78 6.54 5.18", "C 7.55 0.00 5.18", "C 6.29 2.18 5.18", "C 5.03 4.36 5.18", "C 1.25 6.53 5.15", "C 0.00 8.71 5.15", "C 3.77 2.18 5.15", "C 2.51 4.35 5.15", "C -1.26 2.18 5.15", "C -3.77 6.54 5.15", "C 0.00 0.00 5.15", "C -2.51 4.36 5.15", "C -1.26 6.54 5.15", "C 2.52 0.00 5.15", "C 1.26 2.18 5.15", "C 0.00 4.36 5.15"]}, "run_times": ["r²SCAN+rVV10 relaxation of the starting surface in our DFT code, with other functionals' single points (128 atoms): 671 s on 16 vCPUs (AMD EPYC 9755).", "r²SCAN+rVV10 relaxations of a gas in our DFT code, with other functionals' single points, 5 runs (1 to 5 atoms): 29 to 1,543 s each on 8 vCPUs (AMD EPYC).", "relaxations with the treatment undone, on the learned potential PET-MAD-S (1.6): 51 s on 16 vCPUs (AMD EPYC 9755).", "r²SCAN+rVV10 relaxations of the surfaces that products leave behind, in our DFT code, with other functionals' single points, 3 runs (126 to 134 atoms): 1,114 to 6,235 s each on 16 vCPUs (AMD EPYC, Intel Xeon 6975P-C, Intel Xeon Platinum 8488C).", "HSE06 single points in our DFT code, from r²SCAN+rVV10's states, 3 runs (128 to 136 atoms): 31 to 100 s each on one H100.", "a look for atoms to remove, on the learned potential PET-MAD-S (1.6): 130 s on 16 vCPUs (AMD EPYC 9755).", "basin hopping on the learned potentials PET-MAD-XS and PET-MAD-S (1.6), 4 runs (136 atoms): 2,313 to 3,111 s each on 16 vCPUs (AMD EPYC, Intel Xeon).", "random changes to structures, with no calculation: 14 s on 4 vCPUs (Intel Xeon).", "relaxations with a learned potential, and not DFT, 3 runs (136 atoms): 1 to 18 s each on one shared H100.", "r²SCAN+rVV10 relaxations of a coverage's candidates in our DFT code, with other functionals' single points, 2 runs (136 atoms): 891 to 1,335 s each on 16 vCPUs (Intel Xeon, Intel Xeon Platinum 8488C)."]}